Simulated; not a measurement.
{"formula": "NaNbO3", "space_group": "Pna2_1", "property": "effective masses", "method": {"name": "r²SCAN without spin–orbit coupling or phonons, as the bare bands' conductivity masses, averaged over each edge's carriers at 300 K", "program": "The DFT code and BoltzTraP2 26.3.1", "known_error": "We have no test on bands as narrow as its holes', whose masses depend strongly on the functional, and whose real carriers often hop as small polarons, while in our tests the electrons' masses of 12 semiconductors were 8% off HSE06's."}, "notes": ["A carrier's mass is the harmonic mean over directions.", "The distance to the next band is the least at one k-point, among the states within 0.1 eV of the edge.", "Coordinates of k are in the reciprocal axes of the conventional cell.", "The remaining notes are on the crystal's structure and ground state.", "The gap in r²SCAN is typically 20 to 30% too narrow, by our tests."], "structure": {"cell": {"a": 5.516, "b": 5.442, "c": 7.889}, "sites": [["Na", "4a", 0.0254, 0.0064, 0], ["Nb", "4a", 0.0085, 0.4973, 0.2492], ["O", "4a", 0.0149, 0.4277, 0.4806], ["O", "4a", 0.2031, 0.7915, 0.2659], ["O", "4a", 0.224, 0.7837, 0.6927]], "relaxed_in": "r²SCAN", "starting_structure": "a calculated one from the Materials Project"}, "values": {"electron_mass_mₑ": 0.71, "electron_masses_by_direction_mₑ": {"along a": 0.43, "along b": 0.55, "along c": 21}, "electron_density_of_states_mass_mₑ": 1.4, "effective_density_of_conduction_states_at_300_K_per_cm3": 4.3e+19, "conduction_bottom_at": "Γ", "distance_to_the_next_conduction_band_eV": 0.0, "hole_mass_mₑ": 4.0, "hole_masses_by_direction_mₑ": {"along a": 2.6, "along b": 3.0, "along c": 28}, "hole_density_of_states_mass_mₑ": 8.6, "effective_density_of_valence_states_at_300_K_per_cm3": 6.3e+20, "valence_top_at": "near k = (0, 0, 0.27)", "distance_to_the_next_valence_band_eV": 0.0}, "ground_state": {"method": "r²SCAN", "program": "dft", "energy_above_hull_meV_per_atom": 0, "magnetic_order": "none"}, "notes_on_the_results": {"notes": ["The valence band comes within 0.02 eV of its top at Γ too."]}, "run_times": {"this_property": ["r²SCAN single point with band energies, 6 runs (20 atoms, 36 k-points): from 9 s (bands at 50 k-points) to 28 s (bands at 320 k-points) on 16 vCPUs (AMD EPYC), summing to 2.0 min.", "r²SCAN single point with band energies (20 atoms, 36 k-points, bands at 1 k-point): 10 s on 4 vCPUs (AMD EPYC).", "BoltzTraP2, band interpolation and Boltzmann transport (20 atoms, 10 bands, 692 irreducible k-points): 22 s on 4 vCPUs (AMD EPYC).", "Together these used 34 vCPU-minutes."]}}